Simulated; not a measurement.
{"formula": "CoAl0.733Ga0.267", "space_group": "Pm-3m", "property": "random alloy", "of": {"alloy": "CoAl1-xGax", "x": 0.267}, "method": {"name": "r²SCAN on a special quasirandom cell of 60 atoms, at 0 K and without the entropy of mixing", "program": "The DFT code, and icet 4.0 for the arrangement", "known_error": "We have no test on such alloys, and in our tests on eight alloys of two metals, the mixing energy missed the measured or fitted one by 17 meV per atom on average, and by 48 in Cu–Au."}, "notes": ["The cell's spins were started in the antiferromagnetic order that was found for CoAl. No other start was tried, so a lower state may exist, and a real alloy's spins may be disordered. The mixing energy is taken from each end member's own lowest state, which for CoGa is antiferromagnetic.", "In our tests on metals, r²SCAN made strong magnets' moments 14% too large on average, and gave moments to many that have no magnetic order, which can also shift a mixing energy.", "The distances are means over each shared site's 8 nearest atoms.", "The formation energy is relative to ferromagnetic fcc Co (lower in r²SCAN than its usual form), fcc Al and α-Ga.", "r²SCAN puts the magnetic metals Cr, Fe and Co too low in energy beside many of their compounds, so one that has been made can seem unstable, most of all where that element is among its competing phases. In our tests, the formation energies of CoSb, Co₂P, Zr₂Co, HfCo₂, FeGe, FeSi and Cr₃Si lay about 0.1 to 0.2 eV per atom above measured ones, but those of Pt's alloys with Cr or Fe (CrPt₃, FePt, FePt₃ and Fe₃Pt) lay about as far below."], "values": {"mixing_energy_meV_per_atom": -0.6, "interaction_parameter_eV_per_shared_site": -0.006, "formation_energy_eV_per_atom": -0.445, "net_spin_moment_μB_per_atom": 0.0, "mean_sizes_of_spin_moments_in_atomic_spheres_μB": {"Co": 0.65}, "density_g_per_cm3": 7.06, "volume_Å3_per_atom": 11.45, "volume_above_vegards_law_percent": 0.1, "mean_nearest_neighbour_distances_Å": {"Co–Al": 2.46, "Co–Ga": 2.46}}, "structure": {"cell": {"a": 2.84}, "sites": [["Co", "1a", 0, 0, 0], [{"Al": 0.733, "Ga": 0.267}, "1b", 0.5, 0.5, 0.5]], "relaxed_in": "r²SCAN", "starting_structure": "one between the relaxed CoAl and CoGa, both begun in the structure of CoAl, which is a calculated one from the Materials Project"}, "ground_state": {"method": "r²SCAN", "program": "dft", "energy_above_hull_meV_per_atom": 1}, "notes_on_the_results": {"notes": ["The mixing energy takes the end members on the cell's own k-points, and would be −0.9 meV per atom with them on their usual meshes. In our tests on small cells of metals, the k-points left errors of up to 4 meV per atom in the mixing energy.", "The structure is the supercell's average, in CoAl's symmetry, and the atoms lie up to 0.03 Å from its sites. A learned potential took the relaxation's first steps, and DFT finished it."]}, "run_times": {"this_property": ["r²SCAN single point, 8 runs: from 2 s (2 atoms, 500 k-points, spin-polarised) to 9 s (4 atoms, 1,728 k-points, spin-polarised, light settings) on 4 vCPUs, summing to 44 s.", "r²SCAN single point (4 atoms, 2,250 k-points, spin-polarised): 19 s on 16 vCPUs (AMD EPYC).", "r²SCAN relaxation, 5 runs (spin-polarised): from 8 s (2 atoms, 4,000 k-points, 6 steps) to 39 s (4 atoms, 5,488 k-points, 5 steps) on 4 vCPUs, summing to 82 s.", "r²SCAN single point with band energies (4 atoms, 5,488 k-points, bands at 405 k-points, spin-polarised): 30 s on 4 vCPUs (Intel Xeon Platinum 8259CL).", "The learned potential PET-OMat, first guess at the structure, which DFT may not use (2 atoms): 9 s on 4 vCPUs (AMD EPYC).", "r²SCAN single point, 8 runs: from 5 s (2 atoms, 500 k-points, spin-polarised) to 17 s (8 atoms, 864 k-points, spin-polarised, light settings) on 4 vCPUs (AMD EPYC), summing to 74 s.", "r²SCAN single point, 2 runs (spin-polarised): 27 s (4 atoms, 2,250 k-points) and 17 min (60 atoms, 150 k-points) on 16 vCPUs (AMD EPYC).", "r²SCAN relaxation, 4 runs (spin-polarised): from 12 s (4 atoms, 784 k-points, 5 steps) to 17 s (2 atoms, 9,826 k-points, 4 steps) on 4 vCPUs (AMD EPYC), summing to 55 s.", "r²SCAN relaxation, 3 runs (spin-polarised): from 12 s (4 atoms, 4,320 k-points, 5 steps) to 11 min (60 atoms, 72 k-points, 4 steps) on 16 vCPUs (AMD EPYC), summing to 12 min.", "r²SCAN single point with band energies (4 atoms, 4,536 k-points, bands at 369 k-points, spin-polarised): 7 s on 16 vCPUs (AMD EPYC).", "The learned potential PET-OMat, relaxations of the shaken end members, with the choice of their supercell (60 atoms): 17 s on 4 vCPUs (AMD EPYC).", "icet and the learned potential PET-OMat, search for a special quasirandom structure, and its relaxation to start DFT from (60 atoms): 15 s on 4 vCPUs (AMD EPYC).", "Together these used 8.3 vCPU-hours.", "Its runs, timed or not, include those on its pure end members."]}}